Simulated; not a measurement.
{"formula": "CaSO4", "space_group": "P6_222", "property": "Seebeck coefficient against doping and temperature", "of": {"carriers": "holes"}, "method": {"name": "Boltzmann equation at a constant relaxation time, on r²SCAN's bands with spin–orbit coupling", "program": "The DFT code and BoltzTraP2 26.3.1", "known_error": "In our only tests with gaps over 1 eV in r²SCAN, on three oxides and TiCoSb, whose gaps reach 2.2 eV, it fell short of all 14 measured coefficients, typically by a third."}, "notes": ["BoltzTraP2 interpolated the bands from 37 k-points that symmetry leaves distinct, and misses further points near the edges by about 2 meV.", "Each mass is that of one parabolic band with as many holes and the same conductivity or Seebeck coefficient.", "The values without an axis are for grains of all orientations side by side.", "While one sign of carrier conducts, the coefficient depends on how the relaxation time changes with energy, and not on its length. The second set of values has scattering in proportion to the density of states, which in doped crystals missed measurements by more, nearly always falling short, and sometimes had the wrong sign.", "Doping only moves the Fermi level in the static crystal's bands, which is crude at 10²¹ per cm³. Phonon drag and polarons are left out, and whether the crystal can be so doped or so heated isn't calculated.", "The remaining notes are on the crystal's structure and ground state.", "A real form can lie above another if it is made at high pressure or temperature. DFT can also misrank two forms, as r²SCAN puts rutile above anatase, and hcp Co above bcc.", "The gap in r²SCAN is typically 20 to 30% too narrow, by our tests."], "caution": "Some of these results are doubtful; see the notes after them.", "structure": {"cell": {"a": 6.987, "c": 6.28}, "sites": [["Ca", "3c", 0.5, 0, 0], ["S", "3d", 0.5, 0, 0.5], ["O", "12k", 0.1363, 0.4472, 0.3082]], "relaxed_in": "r²SCAN", "starting_structure": "a measured one from the Crystallography Open Database"}, "values": {"net_doping_per_cm3": [1e+18, 1e+19, 1e+20, 1e+21], "seebeck_coefficient_microvolt_per_K": {"300 K": [670, 472, 278, 112], "600 K": [759, 561, 364, 173], "900 K": [810, 612, 414, 219]}, "seebeck_coefficient_with_scattering_by_density_of_states_microvolt_per_K": {"300 K": [601, 403, 210, 50], "600 K": [696, 498, 301, 114], "900 K": [752, 554, 356, 163]}, "seebeck_coefficient_by_axis_microvolt_per_K": {"a": {"300 K": [675, 477, 283, 112], "600 K": [757, 559, 361, 169], "900 K": [804, 606, 408, 212]}, "c": {"300 K": [663, 465, 272, 112], "600 K": [762, 564, 367, 180], "900 K": [818, 620, 422, 229]}}, "conductivity_over_relaxation_time_1e18_per_ohm_m_s": {"300 K": [0.006, 0.06, 0.58, 4.7], "600 K": [0.0038, 0.038, 0.37, 3.2], "900 K": [0.0025, 0.025, 0.25, 2.3]}, "conductivity_over_relaxation_time_by_axis_1e18_per_ohm_m_s": {"a": {"300 K": [0.0052, 0.052, 0.51, 4.3], "600 K": [0.0034, 0.033, 0.33, 2.8], "900 K": [0.0022, 0.022, 0.22, 2.0]}, "c": {"300 K": [0.0074, 0.074, 0.72, 5.5], "600 K": [0.0046, 0.046, 0.45, 3.9], "900 K": [0.0032, 0.032, 0.32, 2.9]}}, "fermi_level_below_the_valence_band_top_eV": {"300 K": [-0.14, -0.08, -0.02, 0.07], "600 K": [-0.35, -0.23, -0.11, 0.02], "900 K": [-0.58, -0.4, -0.22, -0.04]}, "conductivity_mass_in_electron_masses": {"300 K": [4.7, 4.7, 4.9, 6.0], "600 K": [7.5, 7.5, 7.6, 8.9], "900 K": [11, 11, 11, 12]}, "seebeck_mass_in_electron_masses": {"300 K": [3.9, 3.9, 4.0, 4.1], "600 K": [3.9, 3.9, 3.9, 3.8], "900 K": [3.9, 3.9, 3.9, 3.8]}, "highest_power_factor_over_relaxation_time_1e10_W_per_m_K2_s": {"300 K": 6.4, "600 K": 9.6, "900 K": 11}, "doping_at_that_power_factor_per_cm3": {"300 K": 5e+20, "600 K": 9e+20, "900 K": 1e+21}, "seebeck_coefficient_at_that_power_factor_microvolt_per_K": {"300 K": 154, "600 K": 185, "900 K": 219}, "gap_of_these_bands_eV": 6.54}, "ground_state": {"method": "r²SCAN", "program": "dft", "energy_above_hull_meV_per_atom": 13, "magnetic_order": "none"}, "notes_on_the_results": {"notes": ["The bands have a gap of 6.54 eV, against a gap of 6.54 eV without spin–orbit coupling.", "Within 0.3 eV of their top, the valence bands have maxima at Γ (one valley), at L (one valley, in one spin–orbit branch, 0.21 eV lower), at L (3 valleys, in one spin–orbit branch, 0.21 eV lower), at a point near k = (0, 0, 0.3) (2 valleys, 0.22 eV lower) and further off at other points. Here k is in the reciprocal axes of the conventional cell. Valleys with a barrier of under 15 meV between them count as one. Where the coupling parts the spins, a valley that is named for a point may lie beside it.", "The highest power factor is sought among the dopings of 10¹⁷ to 10²¹ per cm³ that give the coefficient the carriers' own sign, and leave the Fermi level within 0.5 eV of the gap. At 900 K it is still rising at one of those limits.", "The remaining notes are on the crystal's structure and ground state.", "The crystal lies 13 meV per atom above another structure of this formula, a measured one (COD 9017811) in space group Cmcm."]}, "run_times": {"this_property": ["r²SCAN+SOC single point with band energies, 2 runs (18 atoms, 4×4×4 k-mesh): 23 s (bands at 24 k-points) and 30 s (bands at 37 k-points) on 16 vCPUs (AMD EPYC).", "BoltzTraP2, band interpolation and Boltzmann transport (18 atoms, 24 bands, 37 irreducible k-points): 6 s on 4 vCPUs (Intel Xeon).", "BoltzTraP2, band interpolation and search for valleys (18 atoms, 24 bands, 37 irreducible k-points): 2 s on 4 vCPUs (Intel Xeon).", "Together these used 15 vCPU-minutes."]}}